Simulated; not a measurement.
{"formula": "NaPdPS4", "space_group": "I4/mcm", "property": "band gap", "method": {"name": "HSE06, without phonons or spin–orbit coupling, but for the values that name the coupling", "program": "dft", "known_error": "In our tests on nine compounds of Pd, Pt or Ir without moments, none an oxide, fluoride or chloride, HSE06 missed the measured gap by 0.3 eV on average, either way."}, "notes": ["Coordinates of k are in the reciprocal axes of the conventional cell."], "structure": {"cell": {"a": 7.35, "c": 12.362}, "sites": [["Na", "4a", 0, 0, 0.25], ["Pd", "4d", 0, 0.5, 0], ["P", "4b", 0, 0.5, 0.25], ["S", "16l", 0.1497, 0.6497, 0.1415]], "relaxed_in": "r²SCAN", "starting_structure": "a measured one from the Crystallography Open Database"}, "values": {"band_gap_eV": 2.25, "gap_type": "indirect", "valence_top_at": "zone-boundary point k = (0, 0, 1)", "conduction_bottom_at": "zone-boundary point k = (0.5, 0.5, 0)", "least_direct_gap_eV": 2.56, "least_direct_gap_at": "zone-boundary point k = (0.5, 0.5, 0)", "band_gap_with_spin_orbit_eV": 2.25}, "ground_state": {"method": "r²SCAN", "program": "dft", "energy_above_hull_meV_per_atom": 0, "band_gap_eV": 1.35, "magnetic_order": "none"}, "notes_on_the_results": {"notes": ["Spin–orbit coupling doesn't change the gap in r²SCAN on this structure, and so is taken not to change HSE06's."]}, "run_times": {"this_property": ["HSE06 single point with band energies (14 atoms, 75 k-points, bands at 3 k-points): 24 s on 16 vCPUs (AMD EPYC).", "r²SCAN+SOC single point with band energies (14 atoms, 3×3×3 k-mesh, with a search for the band edges over many further k-points): 9 s on 16 vCPUs (AMD EPYC).", "Together these used 8.8 vCPU-minutes.", "Of these, the runs added for a study of the band edges with spin–orbit coupling (methods run: r²SCAN+SOC) used 2.4 vCPU-minutes.", "A calculation may also rest on runs that weren't added for it."]}}